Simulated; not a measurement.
{"formula": "Ca4Mg3H14", "space_group": "P-62m", "property": "refractive index and optical absorption", "method": {"name": "r²SCAN by independent particles, moved to HSE06's gap, without excitons, local fields, phonons or spin–orbit coupling", "program": "dft", "known_error": "In our tests on 54 crystals with direct gaps over 1.2 eV, it missed the refractive index measured below the gap by 3% on average, while Abbe numbers were about a quarter too high, and absorption near the edge was often only half the measured."}, "notes": ["The remaining notes are on the crystal's structure and ground state.", "The gap in r²SCAN is typically 20 to 30% too narrow, by our tests."], "values": {"refractive_index_at_long_wavelengths": 1.95, "electronic_permittivity": 3.78, "refractive_index_at_589_nm": 2.01, "refractive_index_at_589_nm_by_polarisation": {"across c": 2.03, "along c": 1.97}, "birefringence_at_long_wavelengths": 0.054, "birefringence_at_589_nm": 0.064, "abbe_number": 20, "onset_of_direct_absorption_at_1_per_μm_eV": 4.47, "onset_above_band_gap_eV": 0.26, "onset_of_direct_absorption_at_10_per_μm_eV": 4.76, "direct_absorption_at_589_nm_per_μm": 0, "efficiency_of_an_ideal_solar_cell_0.5_μm_thick_by_direct_absorption_percent": 0.0}, "structure": {"cell": {"a": 6.208, "c": 6.859}, "sites": [["Ca", "2c", "1/3", "2/3", 0], ["Ca", "2e", 0, 0, 0.2334], ["Mg", "3g", 0.4419, 0, 0.5], ["H", "2d", "1/3", "2/3", 0.5], ["H", "3f", 0.7372, 0, 0], ["H", "3g", 0.7691, 0, 0.5], ["H", "6i", 0.3883, 0, 0.2247]], "relaxed_in": "r²SCAN", "starting_structure": "a calculated one from the Materials Project"}, "ground_state": {"method": "r²SCAN", "program": "dft", "energy_above_hull_meV_per_atom": 1, "magnetic_order": "none"}, "notes_on_the_results": {"notes": ["Every transition is moved up by 0.50 eV, which makes the least direct gap 4.29 eV, as in HSE06. The band gap in HSE06 is 4.21 eV, and without phonons nothing is absorbed between the two.", "The transition across r²SCAN's least direct gap, at Γ, is weak: its Kane energy 2|p|²/m is 0.12 eV, as a mean over polarisations (0.18 across c and 0.00 along c). That is summed over the 2 transitions within about 0.03 eV of the lowest. The first transition at that point whose mean Kane energy is 1 eV or more lies 1.83 eV higher.", "Some polarisation reaches 1 per μm at 4.43 eV, and at 4.63 eV all of them do, a spread of 0.20 eV. By axis, it is first reached at 4.43 eV across c and 4.63 eV along c.", "Up to 11 eV, the mean ε₂, smoothed, has peaks of 5.1 at 5.4 eV and 7.8 at 6.1 eV.", "The onsets share the error of HSE06's gap. In our tests on crystals other than halides to which it gave 4 to 6 eV, HSE06 missed 14 measured band gaps by 0.4 eV on average, nearly always too narrow, and 28 edges of absorption by as much, either way."]}, "run_times": {"this_property": ["HSE06 single point with band energies (21 atoms, 3×3×3 k-mesh, bands at 5 k-points): 13 s on 16 vCPUs (AMD EPYC).", "r²SCAN single point with independent-particle optics, 2 runs (21 atoms, 100 k-points): 13 s (1 k-point for the optics, 54 empty bands) and 3.7 min (74 empty bands) on 4 vCPUs (AMD EPYC).", "Together these used 19 vCPU-minutes."]}}